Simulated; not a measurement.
{"formula": "CaSO4", "space_group": "Cmcm", "property": "point defect", "of": {"defect": "C on O's site", "site": ["O", "8f", 0, 0.2036, 0.5813]}, "method": {"name": "DD-RSH-CAM supercell at one k-point, with the atoms held where r²SCAN left them after a search in PBEsol, and corrected for its size", "program": "VASP 6.6.1, with our DFT code for the band gap and the permittivities, and pydefect 0.10.1 for the correction", "known_error": "Four deep acceptors' levels were 0.4 to 1.2 eV deeper than measured."}, "notes": ["In our tests on nine oxides of Zn, Cd or main-group metals, DD-RSH-CAM's gap was always wider than the measured one, by 0.7 eV on average. So this gap may be too wide, and levels may lie nearer one edge or both than is given.", "The remaining notes are on the crystal's structure and ground state.", "The gap in r²SCAN is typically 20 to 30% too narrow, by our tests."], "caution": "Some of these results are doubtful; see the notes after them.", "values": {"host_band_gap_eV": 10.83, "stable_charges": [2, 1, 0, -1, -2], "transition_levels": [{"charges": "+2/+1", "above_valence_band_eV": 3.61, "below_conduction_band_eV": 7.22}, {"charges": "+1/0", "above_valence_band_eV": 4.86, "below_conduction_band_eV": 5.97}, {"charges": "0/-1", "above_valence_band_eV": 6.58, "below_conduction_band_eV": 4.25}, {"charges": "-1/-2", "above_valence_band_eV": 7.68, "below_conduction_band_eV": 3.15}]}, "structure": {"cell": {"a": 7.005, "b": 6.203, "c": 7.011}, "sites": [["Ca", "4c", 0, 0.1495, 0.25], ["S", "4c", 0, 0.6531, 0.25], ["O", "8f", 0, 0.2036, 0.5813], ["O", "8g", 0.1702, 0.512, 0.25]], "relaxed_in": "r²SCAN", "starting_structure": "a measured one from the Crystallography Open Database"}, "ground_state": {"method": "r²SCAN", "program": "our DFT code", "energy_above_hull_meV_per_atom": 0, "magnetic_order": "none"}, "notes_on_the_results": {"notes": ["Charges from +2 to −2 were calculated, in a supercell of 72 atoms whose images lie 9.9 Å apart. There, at one mean-value k-point, away from Γ, VASP relaxed 17 defect structures with PBEsol, and then, with r²SCAN, the best at each charge that the defect held. A relaxation stops, often at its first step in the second functional, once it is predicted to gain under 4 meV more in the first or 8 meV in the second, and that gain is counted. One that runs out of steps may have up to 50 meV left. The size correction (after Kumagai and Oba) uses a static permittivity of 5.8 to 7.3 by axis. Of two sites it is on the one that is lowest at a charge of −2, by 0.04 eV in PBEsol. Its other charges were started only there, and on another site its levels may differ.", "VASP then ran DD-RSH-CAM on six of the defect's structures and on the perfect cell, with the atoms held. Those are the states that were stable in r²SCAN or might become so, and the hybrid hasn't tested any other charge. The valence-band top is the perfect cell's highest level, moved by r²SCAN's step from its k-point to the true top, and the gap of 10.8 eV is DD-RSH-CAM's by our DFT code. DD-RSH-CAM's share of exact exchange falls from 100% at short range to 39% at long range, which is the inverse of the crystal's electronic permittivity, and is half way between at 0.3 Å.", "As the Fermi level rises through the gap, the defect's charge goes from +2 to +1, then 0, then −1, then −2. (+2/+1) lies 3.61 eV above the valence-band top and 7.22 eV below the conduction-band bottom. (+1/0) lies 4.86 eV above the valence-band top and 5.97 eV below the conduction-band bottom. (0/−1) lies 6.58 eV above the valence-band top and 4.25 eV below the conduction-band bottom. (−1/−2) lies 7.68 eV above the valence-band top and 3.15 eV below the conduction-band bottom.", "Counting from the valence-band top, the study from r²SCAN's energies, in HSE06's gap of 8.1 eV, has (+2/+1) at 1.53 eV; (+1/0) at 3.00 eV; (0/−1) unsettled at 4.81 eV; (−1/−2) at 5.73 eV. That puts (+2/+1) 6.56 eV, (+1/0) 5.09 eV and (−1/−2) 2.36 eV below HSE06's conduction-band bottom. That study's energy at a charge of −1 isn't plain r²SCAN's, whose self-interaction tends to spread a carrier. The trapped hole's energy is taken from its orbital, as calculated in the same structure without that carrier.", "At a charge of −2, it has 1 S at 1.52 Å and 1 Ca at 2.28 Å, where O had 1 S at 1.48 Å and 1 Ca at 2.35 Å. At a charge of −1, with one unpaired electron and 70% of the atoms' spin on one C, it has 1 S at 1.57 Å and 1 Ca at 2.32 Å, where O had 1 S at 1.48 Å and 1 Ca at 2.35 Å. At a charge of 0, it has 1 O at 1.21 Å, where O had 1 S at 1.48 Å (of which 1 S is now 2.02 Å away), and lies 2.1 Å off the site, and one O atom has moved 1.0 Å away from the defect's site. At a charge of +1, with one unpaired electron and 84% of the atoms' spin on one S and three O, it has 1 O at 1.16 Å, where O had 1 S at 1.48 Å (of which 1 S is now 2.17 Å away), and lies 2.1 Å off the site, and one O atom has moved 1.0 Å away from the defect's site. At a charge of +2, it has 1 O at 1.13 Å, where O had 1 S at 1.48 Å (of which 1 S is now 2.70 Å away), and lies 2.1 Å off the site, and one S atom has moved 1.4 Å off its site.", "At a charge of +2, DD-RSH-CAM leaves a force of 3.0 eV/Å, net of any in the perfect cell, on an atom, so that state might gain up to some tenths of an eV by relaxing. With self-interaction taken out, the study in r²SCAN traps a hole 5.73 eV from the valence-band top, at a charge of −1. Methods can differ by half an eV or more on such a carrier, even on one structure.", "At a charge of 0, +1 and +2 it has moved so far that it is really an interstitial beside a vacancy. Only the nearest neighbours are listed, so longer bonds may be left out."]}, "run_times": {"this_property": ["Our DFT code, r²SCAN DFPT permittivity and Born charges with their ground state (12 atoms, 72 k-points, further k-points of its own for the field's response): 7 s on 16 vCPUs (AMD EPYC).", "Our DFT code, RPA@r²SCAN dielectric matrix at one q-point with its ground state (12 atoms, 4 k-points, 635 empty bands, 150 eV screening cutoff): 12 s on 16 vCPUs (AMD EPYC).", "Our DFT code, DD-RSH-CAM single point (12 atoms, 32 k-points): 22 s on 16 vCPUs (AMD EPYC).", "Our DFT code, r²SCAN single point (12 atoms, 72 k-points): 7 s on 4 vCPUs (AMD EPYC).", "Our DFT code, HSE06 single point (12 atoms, 32 k-points): 12 s on 16 vCPUs (AMD EPYC).", "Our DFT code, r²SCAN single point with band energies (12 atoms, 108 k-points, bands at 4 k-points): 8 s on 4 vCPUs (AMD EPYC).", "Our DFT code, r²SCAN DFPT Γ-point phonons, permittivity and Born charges with their ground state (12 atoms, 72 k-points, further k-points of its own for the field's response): 16 s on 16 vCPUs (AMD EPYC).", "pydefect, finite-size charge corrections, 28 runs: 2 to 4 s each on 4 vCPUs, summing to 75 s.", "Its runs, timed or not, include those on the perfect crystal, and the semilocal search for the defect's structures."]}}